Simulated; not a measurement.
{"formula": "BaAg6Se4", "space_group": "I4/mmm", "property": "plasma frequency and Fermi velocity", "method": {"name": "r²SCAN", "program": "The DFT code and BoltzTraP2 26.3.1", "known_error": "In our tests on 28 metals, its plasma frequencies missed the measured ones by 13% in the median and were mostly too high, most of all in the magnets Fe and FeSn, at 1.7 and 2.6 times the measured."}, "notes": ["The remaining notes are on the crystal's structure and ground state.", "r²SCAN puts Cu's and Ag's filled d levels too high, so such a compound's gap is typically 0.6 to 1.1 eV too narrow, and can close."], "caution": "Some of these results are doubtful; see the notes after them.", "structure": {"cell": {"a": 4.25, "c": 28.336}, "sites": [["Ag", "4d", 0, 0.5, 0.25], ["Ag", "8g", 0, 0.5, 0.124], ["Ba", "2a", 0, 0, 0], ["Se", "4e", 0, 0, 0.1874], ["Se", "4e", 0, 0, 0.4385]], "relaxed_in": "r²SCAN", "starting_structure": "a calculated one from the Alexandria database"}, "values": {"plasma_frequency_eV": null, "rms_fermi_velocity_1e5_m_per_s": null, "resistivity_times_mean_free_path_1e-16_ohm_m2": null}, "ground_state": {"method": "r²SCAN", "program": "dft", "energy_above_hull_meV_per_atom": 42, "magnetic_order": "none"}, "notes_on_the_results": {"notes": ["BoltzTraP2 interpolated the bands from 1380 irreducible k-points. The sums over the Fermi surface are at 300 K, without spin–orbit coupling. The plasma frequency is Drude's, unscreened. All electrons are taken to have one mean free path λ, which isn't calculated. Correlations that make electrons heavier are left out. The figures below failed a check, so they are only a guide, and aren't given as values.", "The plasma frequency is 0.33 eV in the ab plane and 0.22 along c, with a root mean square of 0.29. The root-mean-square velocity is 3.25 × 10⁵ m/s. On their own k-mesh, these sums have 0.007 states per eV and atom at the Fermi level.", "The resistivity times λ is 1900 × 10⁻¹⁶ Ω m² in the ab plane and 5600 along c, with a harmonic mean of 2500. A product of over 999 isn't given as a value, since it is only rough, and the k-mesh's noise can make it far too low.", "With under 0.02 states per eV and atom at the Fermi level the sums are unsure, since the k-meshes may miss or misjudge such small pockets of carriers. The valence and conduction bands overlap by next to nothing, if at all, so the number of carriers depends strongly on the temperature."]}, "run_times": {"this_property": ["r²SCAN single point with band energies (11 atoms, 243 k-points, bands at 40 k-points): 23 s on 4 vCPUs (AMD EPYC).", "r²SCAN single point with band energies, 9 runs (11 atoms, 243 k-points): from 16 s (bands at 320 k-points) to 32 s (bands at 572 k-points) on 16 vCPUs (AMD EPYC), summing to 3.2 min.", "BoltzTraP2, band interpolation and Boltzmann transport, 5 runs (11 atoms, 3 bands): from 2 s (218 irreducible k-points) to 13 s (1,380 irreducible k-points) on 4 vCPUs, summing to 24 s.", "Together these used 55 vCPU-minutes."]}}